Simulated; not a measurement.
{"formula": "BaTi(AsO4)2", "space_group": "C2/m", "property": "Seebeck coefficient against doping and temperature", "of": {"carriers": "holes"}, "method": {"name": "Boltzmann equation at a constant relaxation time, on r²SCAN's bands with spin–orbit coupling", "program": "The DFT code and BoltzTraP2 26.3.1", "known_error": "In our only tests with gaps over 1 eV in r²SCAN, on three oxides and TiCoSb, whose gaps reach 2.2 eV, it fell short of all 14 measured coefficients, typically by a third."}, "notes": ["BoltzTraP2 interpolated the bands from 247 k-points that symmetry leaves distinct, and misses further points near the edges by about 1 meV.", "Each mass is that of one parabolic band with as many holes and the same conductivity or Seebeck coefficient.", "The values without an axis are for grains of all orientations side by side. In so low a symmetry the axes are the conductivity's principal ones, which are found anew at each doping and temperature.", "While one sign of carrier conducts, the coefficient depends on how the relaxation time changes with energy, and not on its length. The second set of values has scattering in proportion to the density of states, which in doped crystals missed measurements by more, nearly always falling short, and sometimes had the wrong sign.", "Doping only moves the Fermi level in the static crystal's bands, which is crude at 10²¹ per cm³. Phonon drag and polarons are left out, and whether the crystal can be so doped or so heated isn't calculated.", "The remaining notes are on the crystal's structure and ground state.", "In a wide-gap oxide of Ti, V, Nb, Ta, Mo or W, the gap in r²SCAN is typically 0 to 15% below the measured edge of absorption, by our tests."], "caution": "Some of these results are doubtful; see the notes after them.", "values": {"net_doping_per_cm3": [1e+18, 1e+19, 1e+20, 1e+21], "seebeck_coefficient_microvolt_per_K": {"300 K": [708, 510, 312, 123], "600 K": [772, 573, 375, 179], "900 K": [808, 610, 412, 215]}, "seebeck_coefficient_with_scattering_by_density_of_states_microvolt_per_K": {"300 K": [682, 484, 288, 106], "600 K": [746, 548, 349, 153], "900 K": [778, 579, 381, 182]}, "seebeck_coefficient_by_axis_microvolt_per_K": {"best conducting": {"300 K": [710, 512, 314, 123], "600 K": [769, 570, 372, 174], "900 K": [798, 600, 401, 202]}, "second": {"300 K": [704, 506, 308, 118], "600 K": [765, 566, 368, 172], "900 K": [806, 608, 410, 214]}, "third": {"300 K": [735, 537, 341, 179], "600 K": [860, 662, 464, 269], "900 K": [898, 699, 501, 300]}}, "conductivity_over_relaxation_time_1e18_per_ohm_m_s": {"300 K": [0.011, 0.11, 1.1, 11], "600 K": [0.0099, 0.099, 0.99, 9.4], "900 K": [0.0083, 0.083, 0.83, 7.8]}, "conductivity_over_relaxation_time_by_axis_1e18_per_ohm_m_s": {"best conducting": {"300 K": [0.019, 0.19, 1.9, 19], "600 K": [0.017, 0.17, 1.7, 16], "900 K": [0.014, 0.14, 1.4, 13]}, "second": {"300 K": [0.013, 0.13, 1.3, 12], "600 K": [0.011, 0.11, 1.1, 10], "900 K": [0.0093, 0.092, 0.92, 8.6]}, "third": {"300 K": [0.00097, 0.0097, 0.098, 1.0], "600 K": [0.0014, 0.014, 0.14, 1.6], "900 K": [0.0018, 0.018, 0.18, 1.9]}}, "fermi_level_below_the_valence_band_top_eV": {"300 K": [-0.15, -0.09, -0.03, 0.05], "600 K": [-0.36, -0.24, -0.12, 0.02], "900 K": [-0.58, -0.4, -0.22, -0.03]}, "conductivity_mass_in_electron_masses": {"300 K": [2.5, 2.5, 2.5, 2.6], "600 K": [2.8, 2.8, 2.9, 3.0], "900 K": [3.4, 3.4, 3.4, 3.6]}, "seebeck_mass_in_electron_masses": {"300 K": [5.3, 5.3, 5.2, 4.6], "600 K": [4.3, 4.3, 4.3, 4.0], "900 K": [3.8, 3.8, 3.8, 3.6]}, "highest_power_factor_over_relaxation_time_1e10_W_per_m_K2_s": {"300 K": 17, "600 K": 30, "900 K": 36}, "doping_at_that_power_factor_per_cm3": {"300 K": 6e+20, "600 K": 1e+21, "900 K": 1e+21}, "seebeck_coefficient_at_that_power_factor_microvolt_per_K": {"300 K": 168, "600 K": 179, "900 K": 215}, "gap_of_these_bands_eV": 3.04}, "structure": {"cell": {"a": 8.374, "b": 5.444, "c": 7.82, "beta": 94.44}, "sites": [["Ba", "2a", 0, 0, 0], ["Ti", "2c", 0, 0, 0.5], ["As", "4i", 0.3702, 0, 0.7053], ["O", "4i", 0.226, 0, 0.5433], ["O", "4i", 0.3118, 0, 0.9032], ["O", "8j", 0.0134, 0.2477, 0.3175]], "relaxed_in": "r²SCAN", "starting_structure": "a calculated one from the Materials Project"}, "ground_state": {"method": "r²SCAN", "program": "dft", "energy_above_hull_meV_per_atom": 0, "magnetic_order": "none"}, "notes_on_the_results": {"notes": ["The bands have a gap of 3.04 eV, against a gap of 3.04 eV without spin–orbit coupling.", "Within 0.3 eV of their top, the valence bands have maxima at the zone-boundary point k = (1, 0, 0) (one valley), at the zone-boundary point k = (0, 0, 0.5) (one valley, 0.10 eV lower), at the zone-boundary point k = (1, 0, 0) (one valley, 0.20 eV lower) and at the zone-boundary point k = (1, 0, −0.5) (one valley, 0.27 eV lower). Here k is in the reciprocal axes of the conventional cell. Valleys with a barrier of under 15 meV between them count as one.", "The highest power factor is sought among the dopings of 10¹⁷ to 10²¹ per cm³ that give the coefficient the carriers' own sign, and leave the Fermi level within 0.5 eV of the gap. At 600 and 900 K it is still rising at one of those limits."]}, "run_times": {"this_property": ["r²SCAN+SOC single point with band energies, 3 runs (12 atoms, 48 k-points): from 6 s (bands at 13 k-points) to 34 s (bands at 198 k-points) on 16 vCPUs, summing to 54 s.", "BoltzTraP2, band interpolation and Boltzmann transport (12 atoms, 13 bands, 247 irreducible k-points): 8 s on 4 vCPUs (AMD EPYC).", "BoltzTraP2, band interpolation and search for valleys (12 atoms, 13 bands, 247 irreducible k-points): 4 s on 4 vCPUs (AMD EPYC).", "Together these used 15 vCPU-minutes."]}}